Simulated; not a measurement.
{"formula": "K2ScPuS4", "space_group": "P2/m", "property": "magnetic ordering temperature, exchange couplings and magnons", "method": {"name": "r²SCAN+rVV10 fit to collinear orders' energies, with a classical Monte Carlo", "program": "The DFT code and UppASD 6.0.2", "known_error": "Our tests had too few crystals with such spins to give its error."}, "notes": ["These values belong to the calculated collinear order, which may well not be the real one, and another order would have others.", "The couplings are from the energies of collinear orders, with the relaxed crystal held. 16 runs were made, in cells of up to 32 atoms. The k-meshes have 24 to 48 points.", "The Curie–Weiss temperature is much rougher than an ordering temperature, and can have the wrong sign where couplings compete.", "With the same couplings, quantum spins S would have mean-field and Curie–Weiss temperatures (S + 1)/S times as large as these classical ones.", "The remaining notes are on the crystal's structure and ground state.", "A partly filled 5f shell has several states in r²SCAN, and a calculation can end in one that is up to 0.1 eV per atom above the lowest, with another gap and another ranking of the magnetic orders.", "r²SCAN puts the filled 5f levels of plutonium too high and the empty ones too low, so the real gap may be much wider than r²SCAN's.", "With spin–orbit coupling a gap in r²SCAN+rVV10 is usually too narrow, so it needn't be nearer the real one than the gap without.", "r²SCAN+rVV10 can choose the wrong magnetic order, or give one to a crystal that really has none."], "caution": "Some of these results are doubtful; see the notes after them.", "structure": {"cell": {"a": 6.922, "b": 3.962, "c": 7.574, "beta": 107.42}, "sites": [["K", "1a", 0, 0, 0], ["K", "1e", 0.5, 0.5, 0], ["Sc", "1f", 0, 0.5, 0.5], ["Pu", "1g", 0.5, 0, 0.5], ["S", "2m", 0.2175, 0, 0.6964], ["S", "2n", 0.2478, 0.5, 0.2972]], "relaxed_in": "r²SCAN+rVV10", "starting_structure": "a calculated one from the Alexandria database"}, "values": {"neel_temperature_K": null}, "ground_state": {"method": "r²SCAN+rVV10", "program": "dft", "energy_above_hull_meV_per_atom": 20, "magnetic_order": "antiferromagnetic"}, "notes_on_the_results": {"notes": ["Because of the f moments of Pu, none of the figures below is given as a value.", "They are fitted to E = −Σ J e·e over pairs of unit vectors, so a positive J favours parallel spins. There are 5 couplings, out to 8.0 Å, which take in those of longer bonds. Of the couplings, 2 are too small to tell from none, and taken as none. The fit misses the energies by 0.11 meV per spin, where those energies span 21 meV per spin. The spins are Pu 5.0 μB, by the orders' net moments. Spin–orbit coupling is left out, and the functional describes the f moments of Pu badly, so what follows may be far from the truth. One of the orders lies 6.3 meV per spin below the calculated order.", "The chief couplings in meV, each with the first atom's number of such neighbours and how their spins lie: Pu–Pu −6.98 (2 at 3.96 Å, opposed), −6.73 (2 at 7.92 Å, parallel), +0.12 (4 at 7.98 Å, parallel).", "All of one atom's couplings add up to: Pu +0.96 meV. In such a sum each counts as positive where it favours this order. In the model, parallel spins lie 14 meV per spin above this order, with the structure held.", "Cooled in UppASD, the model ends in a spiral or canted state, 7.2 meV per spin below this order. That gain is 93.8% of the cooled state's energy. In that state the Pu–Pu pairs at 3.96 Å that are opposed in this order have a mean cosine of −0.26, and the Pu–Pu pairs at 7.92 Å that are parallel in this order have a mean cosine of −0.87.", "In a classical Monte Carlo (UppASD) the cooled state orders at 4.9 K, against 59 K in mean field. That state isn't the collinear order that was calculated. Its couplings of over a twentieth of the strongest join the spins only into chains. The Monte Carlo's figure then rests on what little holds the order together, and on the shape of the sample that was simulated, so it isn't given as a value. Whether and where the real crystal orders would also depend on quantum fluctuations and on the anisotropy, which is left out. The Curie–Weiss temperature is −104 K for these classical spins.", "The remaining notes are on the crystal's structure and ground state.", "The ground state's moments on plutonium are the spins alone, without the orbital moments that spin–orbit coupling brings. The real moments on plutonium, and their order, may be quite different, or they may vanish."]}, "run_times": {"this_property": ["r²SCAN+rVV10 single point, 16 runs (spin-polarised): from 23 s (16 atoms, 48 k-points) to 4.5 min (32 atoms, 24 k-points) on 16 vCPUs (Intel Xeon), summing to 27 min.", "UppASD, classical Heisenberg Monte Carlo temperature scan with the model's ground state (2 spins and 8 couplings per cell, supercells of some thousands of spins): 49 s on 16 vCPUs (AMD EPYC).", "Together these used 7.3 vCPU-hours."]}}